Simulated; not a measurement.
{"material": "amorphous SiO₂/largely crystalline HfO₂ with an oxide layer of 50% Sm and 50% Ti", "family": "dipole layers between amorphous silica and largely crystalline hafnia", "design": {"dopant": "Ti", "codopant": "Sm", "share": 50}, "added_cations_1e14_per_cm2": {"Sm": 3.63, "Ti": 3.63}, "method": "Learned potentials made this structure. NEP89 quenched the two films, and PET-MAD relaxed them, and then, with every mass set to 25 u, melted the middle of the stack at 5000 K, held it at 3200 K for 4.5 ps, cooled it to 1400 K in 9 ps and then to 100 K, and relaxed it. r²SCAN in our DFT code at 500 eV (PAW, Γ point, dipole correction) then relaxed it for up to 12 steps, towards 0.12 eV/Å. Atoms tagged 0 stayed where the potentials put them, and those tagged 2 moved as one body. The undoped stacks' and crystalline oxides' values were calculated beforehand in our DFT code, with the same PAW files. A threshold shift is the vacuum step of a blank, which is the same stack with a layer of HfO₂, less this stack's. The learned potential is poor for open 4f shells, so it melted Y in place of Sm, and only the DFT relaxation tells the two apart. There Sm is trivalent, with its 4f electrons held in the core, so their levels are left out of the gap.", "check_against_measurements": "This method missed its check: for six elements, differences between mean shifts were 0.32 V off, where 0.25 was allowed and predicting no change gives 0.44. That supports a large change's direction, and not its size. The other quantities are unchecked. No measured shift was compared for Sm. Measured with Ti alone, in other stacks: about +0.25 V for 1 nm of its oxide (Maeng et al., Applied Physics Letters 96, 082905, 2010).", "limits": "There is no silicon channel, gate metal or fixed charge, and the layer was put at the interface by hand. The potentials have no explicit long-range electrostatics. PET-MAD's energies favour large dipoles more than r²SCAN's do, so it probably exaggerates differences between layers. The slab's free faces can set its gap. The melt's height is fixed by an assumed volume for each oxide, which the added thickness mostly repeats.", "note": "This is one small glass. Its step scatters from glass to glass by 0.6 to 1.2 V, depending on the layer, so only the mean of many is a prediction. A state's shares are as our DFT code divides it among the atoms, and another division would give other shares.", "caution": "Some of these results are doubtful; see the notes after them.", "zero_of_the_shifts": "The blank only adds HfO₂ to HfO₂, which should shift nothing, yet its vacuum step lies 0.26 ± 0.05 V from that of the stack with no layer, for an unknown cause. So the zero of these shifts is unsure by about that much, and those from the blank were mostly more negative than the measured ones. This layer's mean shift is negative from the blank and positive from the stack with no layer, so the calculation doesn't show which way it moves a threshold.", "threshold_shift_of_all_cells_V": {"mean": -0.202, "standard_error": 0.065, "cells": 126, "mean_from_the_stack_with_no_layer": 0.062}, "r2SCAN": {"vacuum_step_hafnia_less_silica_eV": -2.032, "slab_gap_eV": 3.06, "highest_filled_state_shares": {"O": 0.94, "Si": 0.04, "Hf": 0.0, "Ti": 0.0, "Sm": 0.02}, "lowest_empty_state_shares": {"O": 0.2, "Si": 0.0, "Hf": 0.06, "Ti": 0.74, "Sm": 0.0}, "threshold_shift_V": 0.681, "largest_force_left_eV_per_angstrom": 0.631, "dopants": {"Sm": {"effective_coordination_number": 5.23, "oxygen_bond_angstrom": 2.292, "share_of_its_oxygens_on_Si": 0.75, "share_of_its_oxygens_on_Hf": 0.25}, "Ti": {"effective_coordination_number": 4.32, "oxygen_bond_angstrom": 1.864, "share_of_its_oxygens_on_Si": 0.12, "share_of_its_oxygens_on_Hf": 0.75}}, "Si_O_Si_bridges": 41, "oxygens_on_one_Si": 14, "O_O_bonds": 0}, "structure_from_the_learned_potentials": {"cell_angstrom": [10.5, 10.5, 29.0], "elements": "O O O O Si O O Si O Si O Si O O O O O Si Si O O Si Si Si O Si O O O Si O O O Si Si O O O Si O Si O O Si O Si O O Si O O O O O Si O O O O O O Si O Si Si O O O Si O O Si O O Hf O O O O O Hf O Hf Hf O O O Hf Hf O Hf Hf O O Hf Hf O O O O O O O O O Hf O O Hf Hf O O O O O O O Hf O O O Hf Hf Hf O Hf Hf O O O Hf O O O Hf O O O Hf O Hf O Hf O O O O O Ti O O Sm Sm O Sm O O O O O Ti O O Ti Ti Sm", "tags": "1110101011001110101010100111111101010000011100000000000110011100111100011122121222121121222221111111221212212122121121211121112222122112211121221111111111111111111111", "positions_angstrom": [[3.019, 8.576, 9.65], [8.418, 6.657, 12.175], [8.164, 4.215, 11.379], [5.884, 2.443, 5.631], [0.072, 0.977, 11.321], [0.564, 1.267, 5.546], [7.402, 2.16, 12.627], [8.22, 1.629, 8.431], [8.896, 6.081, 9.597], [3.985, 5.185, 10.508], [4.979, 0.571, 7.397], [3.121, 4.092, 7.814], [4.396, 8.936, 15.588], [0.428, 9.19, 9.876], [2.78, 5.516, 11.652], [8.508, 2.124, 5.392], [9.165, 0.222, 11.296], [9.2, 8.319, 6.008], [1.487, 8.272, 9.15], [8.0, 7.351, 5.402], [5.524, 1.109, 9.931], [5.835, 0.018, 8.65], [8.363, 7.204, 13.783], [1.862, 1.843, 8.908], [3.276, 1.653, 5.762], [4.371, 7.825, 9.191], [8.301, 2.154, 9.935], [3.186, 4.935, 9.154], [0.087, 5.258, 11.475], [1.331, 6.296, 11.234], [4.8, 3.801, 10.824], [1.273, 6.72, 9.687], [7.012, 6.582, 7.679], [9.004, 5.53, 11.124], [3.934, 6.487, 6.301], [5.428, 9.031, 9.037], [9.583, 1.3, 7.628], [5.411, 6.386, 5.607], [4.66, 1.943, 6.581], [0.157, 7.94, 5.359], [6.974, 6.236, 6.078], [6.771, 1.812, 15.212], [3.123, 1.986, 9.913], [8.434, 2.624, 11.461], [1.915, 0.639, 7.817], [9.534, 1.0, 6.024], [1.792, 3.168, 7.946], [2.84, 7.321, 5.442], [8.152, 7.243, 8.64], [7.395, 0.229, 8.243], [2.162, 9.77, 5.556], [4.149, 7.168, 7.743], [7.429, 4.682, 5.76], [3.195, 5.057, 6.526], [1.643, 8.293, 5.939], [0.99, 0.386, 12.522], [4.774, 6.604, 10.253], [9.048, 9.944, 5.757], [7.467, 2.858, 7.673], [5.326, 3.739, 17.647], [2.632, 9.26, 17.472], [4.512, 2.132, 10.725], [4.41, 3.12, 7.67], [1.981, 0.748, 6.171], [3.57, 2.249, 13.647], [0.663, 1.551, 9.935], [7.727, 8.29, 9.741], [4.375, 1.737, 12.317], [7.337, 3.072, 6.065], [9.196, 7.953, 7.611], [1.437, 8.235, 7.536], [7.422, 2.822, 14.119], [6.891, 7.572, 14.319], [6.058, 6.557, 16.607], [2.352, 0.523, 23.213], [0.599, 6.921, 23.637], [5.989, 1.408, 18.828], [2.355, 9.769, 21.629], [0.445, 0.661, 19.257], [5.852, 9.777, 21.625], [9.351, 0.524, 23.211], [5.852, 7.25, 21.826], [3.179, 7.461, 16.457], [5.852, 0.526, 23.21], [0.458, 5.736, 19.837], [5.838, 9.001, 17.768], [5.852, 2.0, 21.82], [9.44, 4.607, 15.947], [7.603, 8.363, 22.109], [7.602, 4.481, 23.582], [5.851, 5.776, 23.214], [0.603, 3.109, 22.111], [4.103, 4.48, 23.586], [0.555, 3.184, 20.013], [2.429, 5.097, 19.581], [8.941, 0.752, 19.806], [9.301, 8.524, 13.55], [6.73, 4.292, 14.222], [10.074, 3.204, 17.656], [4.208, 6.015, 19.464], [0.602, 4.479, 23.582], [9.352, 7.245, 21.816], [10.487, 0.169, 15.257], [7.605, 6.923, 23.636], [2.071, 6.559, 17.962], [7.603, 3.113, 22.108], [2.352, 7.242, 21.823], [7.689, 9.469, 15.902], [4.101, 8.361, 22.113], [6.978, 2.053, 17.168], [7.602, 9.731, 23.584], [0.6, 9.729, 23.58], [7.569, 5.39, 19.6], [2.352, 1.992, 21.821], [3.997, 8.728, 20.003], [7.621, 9.793, 19.851], [4.1, 6.922, 23.641], [9.323, 4.457, 19.374], [9.353, 1.995, 21.821], [9.099, 6.128, 14.754], [4.182, 3.44, 20.031], [5.698, 4.814, 19.495], [4.101, 3.112, 22.111], [0.264, 7.218, 18.41], [1.846, 7.453, 15.095], [2.304, 9.774, 19.449], [2.351, 5.772, 23.214], [5.851, 4.528, 21.627], [4.101, 1.672, 23.637], [4.103, 9.73, 23.586], [3.99, 2.223, 18.333], [7.601, 1.674, 23.635], [9.349, 9.773, 21.626], [7.622, 3.913, 16.783], [5.615, 9.978, 19.435], [9.353, 4.522, 21.625], [0.602, 1.67, 23.64], [8.146, 2.687, 19.836], [5.641, 4.757, 15.811], [8.595, 0.894, 17.707], [9.352, 5.775, 23.208], [9.565, 5.756, 17.686], [0.603, 8.358, 22.108], [2.354, 4.521, 21.63], [4.197, 3.416, 14.61], [8.987, 3.025, 14.591], [3.715, 0.71, 19.595], [4.804, 1.123, 16.712], [0.938, 2.339, 18.377], [2.204, 3.005, 13.173], [9.984, 2.419, 12.023], [0.859, 9.007, 13.81], [9.256, 8.672, 11.119], [3.036, 0.932, 14.559], [0.439, 2.076, 14.11], [9.998, 8.717, 17.35], [2.318, 1.326, 17.353], [0.778, 4.121, 15.247], [1.12, 7.521, 12.241], [2.389, 3.63, 18.236], [6.22, 8.32, 16.029], [3.84, 5.724, 15.645], [0.772, 8.468, 19.945], [9.242, 10.053, 16.473], [3.459, 0.142, 16.195], [2.405, 4.995, 14.184]]}, "structure_after_r2SCAN": {"cell_angstrom": [10.5, 10.5, 29.0], "elements": "O O O O Si O O Si O Si O Si O O O O O Si Si O O Si Si Si O Si O O O Si O O O Si Si O O O Si O Si O O Si O Si O O Si O O O O O Si O O O O O O Si O Si Si O O O Si O O Si O O Hf O O O O O Hf O Hf Hf O O O Hf Hf O Hf Hf O O Hf Hf O O O O O O O O O Hf O O Hf Hf O O O O O O O Hf O O O Hf Hf Hf O Hf Hf O O O Hf O O O Hf O O O Hf O Hf O Hf O O O O O Ti O O Sm Sm O Sm O O O O O Ti O O Ti Ti Sm", "tags": "1110101011001110101010100111111101010000011100000000000110011100111100011122121222121121222221111111221212212122121121211121112222122112211121221111111111111111111111", "positions_angstrom": [[3.072, 8.535, 9.679], [8.652, 6.655, 12.129], [8.266, 4.184, 11.372], [5.884, 2.443, 5.631], [0.2, 1.085, 11.313], [0.564, 1.267, 5.546], [7.658, 2.169, 12.797], [8.22, 1.629, 8.431], [8.922, 6.086, 9.558], [4.11, 5.143, 10.422], [4.979, 0.571, 7.397], [3.121, 4.092, 7.814], [4.879, 9.013, 15.46], [0.555, 9.252, 9.951], [2.884, 5.413, 11.506], [8.508, 2.124, 5.392], [9.243, 0.416, 11.433], [9.2, 8.319, 6.008], [1.543, 8.301, 9.142], [8.0, 7.351, 5.402], [5.554, 1.083, 9.905], [5.835, 0.018, 8.65], [8.836, 7.206, 13.702], [1.862, 1.843, 8.908], [3.276, 1.653, 5.762], [4.428, 7.802, 9.182], [8.307, 2.141, 9.954], [3.232, 4.968, 9.113], [0.192, 5.174, 11.333], [1.436, 6.195, 11.137], [4.91, 3.756, 10.713], [1.276, 6.76, 9.658], [7.012, 6.582, 7.679], [9.107, 5.491, 11.057], [3.934, 6.487, 6.301], [5.437, 9.03, 9.008], [9.583, 1.3, 7.628], [5.411, 6.386, 5.607], [4.66, 1.943, 6.581], [0.157, 7.94, 5.359], [6.974, 6.236, 6.078], [7.306, 2.049, 15.571], [3.122, 1.965, 9.93], [8.57, 2.583, 11.496], [1.915, 0.639, 7.817], [9.534, 1.0, 6.024], [1.792, 3.168, 7.946], [2.84, 7.321, 5.442], [8.152, 7.243, 8.64], [7.395, 0.229, 8.243], [2.162, 9.77, 5.556], [4.149, 7.168, 7.743], [7.429, 4.682, 5.76], [3.195, 5.057, 6.526], [1.643, 8.293, 5.939], [1.279, 0.5, 12.348], [4.883, 6.576, 10.212], [9.048, 9.944, 5.757], [7.467, 2.858, 7.673], [5.837, 3.783, 17.54], [3.044, 9.056, 17.368], [4.554, 2.108, 10.681], [4.41, 3.12, 7.67], [1.981, 0.748, 6.171], [3.91, 2.249, 13.647], [0.619, 1.597, 9.858], [7.659, 8.272, 9.718], [4.556, 1.677, 12.254], [7.337, 3.072, 6.065], [9.196, 7.953, 7.611], [1.437, 8.235, 7.536], [7.799, 2.883, 14.252], [7.42, 7.488, 14.388], [5.97, 6.615, 16.402], [2.884, 0.657, 22.996], [1.131, 7.055, 23.42], [6.545, 1.402, 18.511], [2.887, 9.904, 21.412], [0.965, 0.816, 19.387], [6.384, 9.911, 21.408], [9.883, 0.658, 22.994], [6.384, 7.384, 21.609], [3.913, 7.331, 16.349], [6.384, 0.661, 22.992], [1.005, 5.908, 19.645], [6.426, 8.881, 17.658], [6.384, 2.134, 21.602], [9.886, 4.75, 15.863], [8.135, 8.498, 21.892], [8.134, 4.615, 23.365], [6.383, 5.91, 22.997], [1.135, 3.243, 21.894], [4.635, 4.614, 23.368], [1.141, 3.427, 19.806], [2.915, 5.066, 19.334], [9.474, 0.736, 19.707], [9.686, 8.564, 13.428], [7.197, 4.39, 14.264], [10.48, 3.21, 17.528], [4.664, 6.086, 19.312], [1.134, 4.613, 23.365], [9.884, 7.379, 21.599], [10.927, 0.144, 15.171], [8.137, 7.058, 23.419], [2.659, 6.409, 17.708], [8.135, 3.247, 21.891], [2.884, 7.376, 21.606], [8.047, 9.638, 15.691], [4.633, 8.496, 21.896], [7.905, 2.384, 17.423], [8.134, 9.865, 23.367], [1.132, 9.863, 23.362], [8.082, 5.566, 19.518], [2.884, 2.126, 21.604], [4.522, 8.84, 19.8], [8.153, 9.743, 19.725], [4.632, 7.056, 23.424], [9.812, 4.677, 19.153], [9.885, 2.129, 21.604], [9.758, 6.18, 14.526], [4.709, 3.525, 19.815], [6.2, 4.961, 19.29], [4.633, 3.247, 21.894], [0.982, 7.361, 18.19], [2.475, 7.638, 15.012], [2.823, 10.005, 19.216], [2.883, 5.907, 22.997], [6.383, 4.662, 21.41], [4.633, 1.806, 23.42], [4.635, 9.864, 23.369], [4.543, 2.187, 18.145], [8.133, 1.808, 23.417], [9.881, 9.907, 21.409], [8.211, 4.308, 17.008], [6.155, 9.993, 19.249], [9.885, 4.656, 21.408], [1.134, 1.804, 23.423], [8.64, 2.754, 19.528], [5.829, 4.634, 15.654], [9.268, 0.828, 17.667], [9.884, 5.909, 22.991], [10.21, 5.914, 17.521], [1.135, 8.492, 21.891], [2.886, 4.655, 21.412], [4.844, 3.087, 14.646], [9.375, 3.081, 14.659], [4.384, 0.79, 19.53], [5.005, 0.962, 16.539], [1.402, 2.402, 18.272], [2.646, 3.175, 13.206], [10.177, 2.539, 12.002], [1.336, 9.073, 13.637], [9.221, 8.808, 11.069], [3.199, 0.941, 14.486], [0.857, 2.134, 14.094], [10.394, 8.665, 17.136], [2.702, 1.063, 17.572], [1.157, 4.16, 15.291], [1.419, 7.222, 12.351], [2.908, 3.557, 17.972], [6.649, 8.416, 15.9], [4.063, 5.556, 15.262], [1.346, 8.622, 19.725], [9.647, 10.029, 16.32], [3.716, -0.01, 16.054], [2.338, 5.435, 13.936]]}, "notes_on_the_results": {"known_limit": "Where our DFT code holds a lanthanide's 4f shell in the core, it uses pslibrary's PAW files with an added f projector. That projector was set by agreement with VASP, so a repeat in VASP isn't wholly independent. "}, "run_times": ["melt and quench of 2 cells with the learned potential PET-MAD, 64 runs (166 atoms): 2,433 to 7,972 s each on 4 vCPUs (AMD EPYC, Intel Xeon).", "r²SCAN relaxation in our DFT code, 128 runs (166 atoms): 126 to 1,040 s each on 16 vCPUs (AMD EPYC, Intel Xeon).", "HSE06 single point in our DFT code, 4 runs (166 atoms): 474 to 921 s each on 16 vCPUs (AMD EPYC)."]}